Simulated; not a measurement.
{"formula": "Mg3Se2S", "space_group": "Cc", "property": "point defect", "of": {"defect": "N on S's site"}, "method": {"name": "r²SCAN+rVV10 supercell at one k-point, searched from several starting structures in PBEsol, corrected for its size, and set against HSE06's band edges", "program": "VASP 6.6.1, with our DFT code for the band edges and the permittivity, and pydefect 0.10.1 for the correction", "known_error": "Twenty-four acceptors' levels were 0.26 eV from measured ones on average, and mostly too deep, and localised holes were up to 0.8 eV too deep; formation energies were 0.5 eV off for Schottky and Frenkel pairs, nearly all in halides, and a like calculation of neutral oxygen vacancies was 0.8 eV off."}, "notes": ["Charges from +3 to −1 were calculated, in a supercell of 48 atoms whose images lie 10.9 Å apart. There, at one mean-value k-point, away from Γ, VASP relaxed 20 defect structures with PBEsol, and then, with r²SCAN+rVV10, the best at each charge that the defect held. A relaxation stops, often at its first step in the second functional, once it is predicted to gain under 4 meV more in the first or 8 meV in the second, and that gain is counted. One that runs out of steps may have up to 50 meV left. The size correction (after Kumagai and Oba) uses a static permittivity of 6.5.", "The remaining notes are on the crystal's structure and ground state.", "The gap in r²SCAN+rVV10 is typically 20 to 30% too narrow, by our tests."], "caution": "Some of these results are doubtful; see the notes after them.", "structure": {"cell": {"a": 7.143, "b": 12.379, "c": 7.138, "beta": 109.4}, "sites": [["Mg", "4a", 0, 0.0774, 0], ["Mg", "4a", 0.0032, 0.2436, 0.5133], ["Mg", "4a", 0.0176, 0.4162, 0.0138], ["Se", "4a", 0.3811, 0.0839, 0.1337], ["Se", "4a", 0.3824, 0.2525, 0.6336], ["S", "4a", 0.3818, 0.4186, 0.1342]], "relaxed_in": "r²SCAN+rVV10", "starting_structure": "a calculated one from the Alexandria database"}, "values": {"host_band_gap_eV": 3.85, "stable_charges": [0, -1], "further_charges_may_be_stable": true, "transition_levels": [{"charges": "0/-1", "above_valence_band_eV": 1.23, "below_conduction_band_eV": 2.62, "kind": "hole localised at the defect"}], "formation_energy_with_fermi_level_at_valence_band_top_eV": {"+3": null, "+2": null, "+1": null, "0": 2.02, "-1": 3.24}, "formation_energy_with_fermi_level_in_mid_gap_eV": 1.32, "growth_for_these_energies": {"favours_the_defect": "most", "chemical_potentials_from_elements_at_0_K_eV": {"N": -1.03, "S": -2.48}, "in_equilibrium_with": ["the phases into which the crystal would decompose, in its place", "N₂ gas at 1000 K and 1 bar", "solid MgS from the Materials Project", "solid Mg₃N₂ from the Materials Project"]}, "unpaired_electrons": {"0": 1, "-1": 0}, "capture_of_a_carrier": {"charge_before": 0, "captures": "electron", "zero_phonon_line_eV": 2.62, "relaxation_energy_eV": 0.59, "mean_phonon_energy_meV": 42, "huang_rhys_factor": 14.0, "classical_barrier_to_nonradiative_capture_eV": 1.76, "emission_peak_if_radiative_eV": 2.04, "emission_width_at_300_K_eV": 0.45}}, "ground_state": {"method": "r²SCAN+rVV10", "program": "our DFT code", "energy_above_hull_meV_per_atom": 39, "magnetic_order": "none"}, "notes_on_the_results": {"notes": ["Aligned by the mean electrostatic potential, HSE06's valence-band top lies 0.36 eV below r²SCAN+rVV10's, and its conduction-band bottom 0.03 eV above r²SCAN+rVV10's, whose gap is 3.46 eV with the supercell's settings. Unless it is said below, a deep level stays put while those edges move, so its depth changes by that edge's shift.", "At the level (0/−1) the hole is localised on a single N (one with 4 Mg neighbours). Its energy is taken from the orbital that it empties, in the distorted cell with that orbital filled, since r²SCAN would spread it out, and moves with the valence-band top from r²SCAN to HSE06. It isn't known whether the defect can turn positive, since no starting structure put a second hole into the first one's distortion.", "At a charge of −1, it has 4 Mg at 2.03 Å, where S had 4 Mg at 2.46 Å. At a charge of 0 the defect has the localised hole. 71% of its orbital is on one N. The N's 4 bonds to Mg, of 2.03 Å, lengthen by between 0.09 and 0.15 Å.", "At a charge of +1 it or the atoms near it can rearrange, but the best such structure that was found didn't come out stable: it has 1 S at 1.83 Å and 3 Mg at 2.09 Å, where S had 4 Mg at 2.46 Å (of which 1 Mg is now 4.23 Å away), and lies 1.1 Å off the site, and one S atom has moved 1.4 Å towards the defect's site.", "These energies put the crystal 39 meV per atom above its competing phases of other formulas, so it is taken as level with them, which narrows the chemical potentials' range or fixes them.", "At a charge of 0 the defect can capture an electron from the conduction-band bottom, which frees 2.62 eV. The atoms then move, by 2.2 amu^½ Å in mass-weighted distance, and give 0.59 eV to phonons, so the emission peaks at 2.04 eV. Of that relaxation, 0.16 eV is the correction for the cell's size, mostly for the ions' polarisation beyond it. The motion and its forces are only those within the cell. By the forces that set off that motion, the phonons' mean energy is 42 meV, and so the Huang–Rhys factor is 14. That makes the band 0.37 eV wide at half its height in the cold, and 0.45 eV at 300 K. The two states' parabolas cross 1.8 eV up, which is the classical barrier to capture without light. Any error in HSE06's gap passes into these energies. Stiff modes rule the phonons' mean energy, so the Huang–Rhys factor is a lower bound. In our tests in GaN, this method's emission peaks were 0.15 to 0.9 eV too low.", "At a charge of +3 at least one starting structure didn't settle, or rearranged the whole cell, and is left out.", "Where this defect's charge is +3, +2 or +1, an atom has left its site, or a carrier lies some way off, so the defect has no clear centre. The size correction's point charge is then put at whichever of several places, among the defect's parts, makes the correction largest. One point charge describes so extended a defect only roughly, so those energies and their levels are less sure.", "By this method a hole also traps itself in the perfect crystal, by perhaps 0.17 eV, so no more than the rest of its depth binds it to the defect.", "N₂ is taken as no richer than at 1000 K and 1 bar, and all else is at 0 K. With the Fermi level less than 0.61 eV below the conduction-band bottom its energy is below zero, so it would form until it had pushed the Fermi level back.", "The size correction reaches 2.2 eV, so the energy at a charge of +3 is less sure. Only the nearest neighbours are listed, so longer bonds may be left out. HSE06 often makes so wide a gap too narrow, by a few tenths of an eV or, in the widest, by over 2 eV, so levels may lie further from one edge or both than is given, and one just inside the true gap may be missed. The edges' error also passes into the formation energies of charged states, and of those with a shallow or localised carrier.", "At one or more charges, the potentials at the distant atoms, on which the correction for the supercell's size is aligned, disagree among themselves. So that correction is unusually uncertain there, and the values that it's likeliest to spoil aren't given.", "With two or more holes, this defect may have a lower structure than the search found, since the atoms around it can then bond or move in more ways than were tried. So the values that this is likeliest to change aren't given, and the others are for the structures that were found."]}, "run_times": {"this_property": ["Our DFT code, r²SCAN single point (12 atoms, 36 k-points): 11 s on 4 vCPUs (Intel Xeon Platinum 8488C).", "Our DFT code, r²SCAN single point (12 atoms, 135 k-points): 3 s on one H100 GPU.", "Our DFT code, r²SCAN single point with band energies, 3 runs (12 atoms): from 11 s (36 k-points, bands at 13 k-points) to 34 s (36 k-points, bands at 78 k-points) on 4 vCPUs, summing to 62 s.", "Our DFT code, HSE06 single point with band energies (12 atoms, 3×3×3 k-mesh, bands at 3 k-points): 65 s on 16 vCPUs (AMD EPYC).", "Our DFT code, r²SCAN DFPT Γ-point phonons, permittivity and Born charges with their ground state (12 atoms, 36 k-points, further k-points of its own for the field's response): 52 s on 16 vCPUs (AMD EPYC).", "pydefect, finite-size charge corrections, 30 runs: 2 to 3 s each on 4 vCPUs, summing to 66 s.", "Its runs, timed or not, include those on the perfect crystal, and any on an element, but not those behind its hull of competing phases."]}}